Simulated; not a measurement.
{"formula": "Sr8PdBi5", "space_group": "I-4", "property": "relaxed structure and formation energy", "method": {"name": "r²SCAN+rVV10", "program": "dft"}, "notes": ["A learned potential took the relaxation's first steps, and DFT finished it. No distortion of lower symmetry was looked for, except any that an order of spins or orbitals brings, so the crystal may be unstable against one.", "The hull is built from a list of measured and predicted phases of these elements, in the same method. Most of those were relaxed by a learned potential and then loosely by DFT, which in a few left the potential's cell as it was.", "In our tests the cohesive energies of 22 transition metals missed by 0.4 eV per atom on average, and a compound carries its elements' errors in proportion.", "Without spin–orbit coupling, which lowers free atoms of Tl, Pb, Bi and Po, the cohesive energy is too high.", "The states at the Fermi level are averaged over about 0.1 eV.", "A label such as Sr1 counts that element's sites, in the structure's order.", "The formation energy is relative to fcc Sr (ferromagnetic in r²SCAN+rVV10, unlike the real metal; the moments lower that metal by about 8 meV per Sr atom), fcc Pd (ferromagnetic in r²SCAN+rVV10, unlike the real metal; the moments lower that metal by about 10 meV per Pd atom) and rhombohedral Bi.", "Our list of phases has no other structure of this formula, so none was compared."], "values": {"formation_energy_eV_per_atom": -0.994, "energy_above_hull_meV_per_atom": 72, "cohesive_energy_eV_per_atom": 3.33, "band_gap_eV": 0.0, "states_at_fermi_level_per_eV_per_atom": 0.63, "unenhanced_sommerfeld_coefficient_mJ_per_K2_per_mol_of_atoms": 1.49, "density_g_per_cm3": 6.14, "volume_Å3_per_atom": 35.77, "magnetic_order": "none", "formation_energy_with_spin_orbit_eV_per_atom": -0.998, "band_gap_with_spin_orbit_eV": 0.0, "states_at_fermi_level_with_spin_orbit_per_eV_per_atom": 0.49, "dimensions_of_bonding": 3, "is_polar": false, "nearest_neighbours_Å": {"Sr–Pd": 3.22, "Sr–Bi": 3.33}, "neighbours": {"Sr1": "1 Pd at 3.22 Å, 5 Bi at 3.33 to 3.75 Å and 3 Sr (1 at 3.81, 1 at 3.86 and 1 at 3.97 Å)", "Sr2": "5 Bi (1 at 3.34, 2 at 3.37 and 2 at 3.53 Å), 1 Pd at 3.64 Å and 3 Sr (1 at 3.81, 1 at 3.84 and 1 at 3.86 Å)", "Pd": "8 Sr (4 at 3.22 and 4 at 3.64 Å)", "Bi1": "8 Sr (4 at 3.37 and 4 at 3.59 Å)", "Bi2": "8 Sr at 3.33 to 3.75 Å"}, "lowest_mixture_of_other_formulas": [{"formula": "Sr3Bi2", "space_group": "R-3", "share_of_atoms": 0.893, "formation_energy_eV_per_atom": -1.116, "structure_is_by_analogy": true}, {"formula": "SrPd2", "space_group": "Fd-3m", "share_of_atoms": 0.107, "formation_energy_eV_per_atom": -0.652, "structure_is_from": "the Materials Project"}], "energy_above_that_mixture_meV_per_atom": 72}, "structure": {"cell": {"a": 9.978, "c": 10.058}, "sites": [["Sr", "8g", 0.0657, 0.3123, 0.9528], ["Sr", "8g", 0.0771, 0.1764, 0.3068], ["Pd", "2a", 0, 0, 0], ["Bi", "2c", 0, 0.5, 0.25], ["Bi", "8g", 0.1272, 0.2479, 0.63]], "relaxed_in": "r²SCAN+rVV10", "before_relaxation": {"source": "a calculated one from the Alexandria database", "space_group": "I-4", "cell": {"a": 10.102, "c": 10.183}, "sites": [["Sr", "8g", 0.0645, 0.3111, 0.9521], ["Sr", "8g", 0.0769, 0.1767, 0.3076], ["Pd", "2a", 0, 0, 0], ["Bi", "2c", 0, 0.5, 0.25], ["Bi", "8g", 0.1279, 0.2476, 0.6301]]}}, "notes_on_the_results": {"notes": ["The values with spin–orbit coupling rest on a further run, with no atom moved. All the others leave it out. The coupling's change in the states at the Fermi level is only rough, above all near a band's edge, since its tetrahedra aren't corrected for the bands' curvature.", "No moments survive from a start with parallel spins.", "Its Fermi level lies about 0.2 eV below a gap of about 1.0 eV, with 1 hole between them for every 14 atoms."], "on_the_method": {"known_error": "On compounds with a large volume per atom in our tests, it missed measured formation enthalpies by 0.06 eV per atom and volumes by 1.7% on average. Its competing phases and elements may have used any of our builds. Put on one zero, their energies agreed within 0.13 meV per atom in nine of ten, but about one magnetic run in fifty ended in another state."}}, "run_times": {"relaxation_and_ground_state": ["The learned potential PET-MAD, first guess at the structure, which DFT may not use (14 atoms): 18 s on 4 vCPUs (AMD EPYC).", "r²SCAN+rVV10 single point, 2 runs (14 atoms): 25 s (4×4×4 k-mesh, light settings) and 34 s (3×3×3 k-mesh, spin-polarised) on 4 vCPUs (Intel Xeon).", "r²SCAN+rVV10 single point (14 atoms, 4×4×4 k-mesh, spin-polarised, light settings): 13 s on 16 vCPUs (Intel Xeon).", "r²SCAN+rVV10 relaxation, 2 runs (14 atoms): 15 s (192 k-points, 2 steps) and 28 s (72 k-points, 5 steps) on 16 vCPUs.", "r²SCAN+rVV10 single point with band energies (14 atoms, 96 k-points, bands at 89 k-points): 32 s on 16 vCPUs (Intel Xeon).", "r²SCAN+rVV10 single point with density of states (14 atoms, 32 k-points, 256-point k-mesh for the density of states): 15 s on 16 vCPUs (Intel Xeon).", "r²SCAN+rVV10+SOC single point with density of states (14 atoms, 32 k-points, 256-point k-mesh for the density of states): 2.2 min on 16 vCPUs (Intel Xeon).", "Together these used 69 vCPU-minutes."]}}